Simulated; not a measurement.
{"property": "cleavage", "host": "Hf", "host_structure": "hcp", "plane": "(1 0 -1 0)", "series": ["The cleavage of hcp Hf", "The cleavage of hcp crystals on (1 0 -1 0)"], "definition": "The work of separation is the energy to part the crystal at a cut, per unit area, and so is the sum of the two new faces' energies. The rigid one moves the two sides apart with no atom relaxed, and the traction is its slope with the opening. The cut is the one with the lowest relaxed work that was found in the plane's own cell, and the lowest work also counts any wider cell that was searched. Griffith's toughness is the stress intensity at which a sharp mode-I crack on this plane releases the lowest work, by anisotropic elasticity in plane strain. It is given as a range over the directions of the crack's front. It leaves out lattice trapping and plastic flow, so a ductile metal's real toughness is far higher. The z axis is the plane's normal, so a slab's upper face is (1 0 -1 0).", "method": "r²SCAN in VASP 6.6.1 (a patched build), on 12 atoms that are 16.6 Å thick, in a cell of 3.19 × 5.04 Å, with about 12.5 Å of vacuum once they're apart. The learned potential PET-MAD ranked 3 cuts of the plane's own cell, and searched the lowest for other forms, in 96 relaxations from shakes and bursts of heat. It searched 3 doubled cells and the 2×2 one likewise, for reconstructions and stepped cuts, in 560 more. r²SCAN then relaxed the starts that are listed, and every value and structure here is DFT's. No atom was added or removed, and a reconstruction of a longer period would be missed. Proposed forms in which a layer peels off, or a whole dense plane of a clean face slides onto other sites, were left out, since in a metastable crystal they begin another phase. The slab's middle, with 4 of its atoms, was held as in the crystal. The rest was relaxed on 72 k-points, and the energy is on 180 k-points, with Methfessel–Paxton smearing of 0.16 eV and, where its faces differ, a dipole correction. A relaxation had that only if the slab has a gap and its two vacuum levels differ by over 1 eV. The closed cell has the same points in the plane, and its cut was opened by lengthening its third vector, with fewer points along that as it opens, which can move the curve's tail by up to 3% of the work. All values are from plane waves to 600 eV and the PAW dataset Hf_sv_GW. Stresses were corrected for the basis's Pulay stress. Moments, parallel on each face, were tried on any d elements among the atoms that lose bonds. A magnetic state is given if it's over 4 meV lower, so where moments are just setting in, a traction can be too high by a few per cent of the peak. PBEsol, RPBE and r²SCAN+rVV10 repeated the key energies, and the traction at r²SCAN's peak, as single points on its structures, strained to their own lattices, but for r²SCAN+rVV10, which is on r²SCAN's. The other functionals had the starting moments of r²SCAN's magnetic states, and tried no others. Bader's charges are from critic2. Neighbours are listed out to 3.81 Å, or to 1.22 times the nearest one's distance if that is more, and gaps are those on the k-mesh. There is no spin–orbit coupling, zero-point motion or temperature.", "known_errors": "The main method missed its check against published measurements, most of them taken from abstracts or at second hand: Griffith's toughness was off by 64% (1.3 MPa√m) at the median of 12 measured planes of metallic crystals, and too low in 9, as plastic flow adds to the real one, and the order was right in 60% of the pairs whose measurements differ by over 30%. The plane of lowest toughness was one that is seen to cleave most readily in 36 of 47 crystals. In a sample of planes, a finer k-mesh or a thicker slab moved the work by under 1%, but by 3% where a face reconstructs deeply. Single points in a second code, our DFT code, on the same structures gave most works within 2%, and all within about 4%. With dispersion a slab still attracts its images: twice the vacuum raised such functionals' works by up to 0.013 J/m², which is 3% of a layered crystal's. A harder search of the wider cells was then added wherever a wider form competes, except in metallic elements, but such a plane may have a still lower one. The traction is that of the cut of the lowest rigid work, and on the learned potential another cut's peak is over 10% lower in 4% of planes.", "doubts": ["Some of these results are doubtful; see the notes after them."], "rigid_work_of_separation_J_per_m2": {"r2SCAN": 4.15, "PBEsol": 4.15, "RPBE": 3.56, "r2SCAN+rVV10": 4.58}, "relaxed_work_of_separation_J_per_m2": {"r2SCAN": 4.1, "PBEsol": 4.08, "RPBE": 3.51, "r2SCAN+rVV10": 4.52}, "agreement_on_the_lowest_work": "The methods span 1.01 J/m², or 25% of their mean size.", "peak_traction_GPa": {"r2SCAN": 21.3, "PBEsol": 20.5, "RPBE": 18.1, "r2SCAN+rVV10": 22.4}, "agreement_on_the_traction": "The methods span 4.3 GPa, or 21% of their mean size.", "opening_at_the_peak_r2SCAN_ang": 0.72, "Griffith_toughness_r2SCAN_MPa_sqrt_m": [0.84, 0.84], "stiffness_along_the_normal_r2SCAN_GPa": 198, "cut": {"bonds_broken_in_the_cell": "2 Hf–Hf of 3.12 Å, 4 Hf–Hf of 3.19 Å", "outermost_atoms": "1 Hf on both faces", "gap_between_its_atomic_planes_ang": 1.84, "bonds_broken_per_nm2": 37.3, "rigid_work_per_broken_bond_r2SCAN_eV": 0.7}, "perfect_crystal_r2SCAN": {"space_group": "P6_3/mmc (194)", "conventional_cell_to_which_the_indices_refer": {"a_ang": 3.194, "c_ang": 5.037, "gamma": 120.0}, "atoms": [{"element": "Hf", "neighbours_ang": "6 Hf at 3.121, 6 Hf at 3.194", "bader_charge_e": 0.0}]}, "rigid_opening_r2SCAN": {"columns": ["opening_ang", "energy_J_per_m2", "traction_GPa", "largest_moment_muB"], "rows": ["0 | 0.0 | 0.03 | –", "0.15 | 0.075 | 9.58 | –", "0.3 | 0.273 | 16.3 | –", "0.45 | 0.549 | 19.7 | –", "0.6 | 0.857 | 21.1 | –", "0.72 | 1.112 | 21.3 | –", "0.8 | 1.282 | 21.2 | –", "1.05 | 1.796 | 19.7 | –", "1.4 | 2.423 | 16.2 | –", "1.9 | 3.108 | 11.4 | –", "2.6 | 3.707 | 6.05 | –", "3.6 | 4.038 | 1.58 | 0.22", "apart | 4.153 | – | 0.24"]}, "starts_on_the_coarser_mesh_r2SCAN": [{"start": "the rigid cut", "work_J_per_m2": 4.19}, {"start": "the rigid cut", "cut": {"bonds_broken_in_the_cell": "8 Hf–Hf of 3.12 Å, 4 Hf–Hf of 3.19 Å", "outermost_atoms": "1 Hf on both faces", "shape": "the sides interlock by 0.92 Å"}, "work_J_per_m2": 7.67}, {"start": "the rigid cut", "cut": {"bonds_broken_in_the_cell": "4 Hf–Hf of 3.12 Å, 4 Hf–Hf of 3.19 Å", "outermost_atoms": "1 Hf on both faces", "gap_between_its_atomic_planes_ang": 0.92}, "work_J_per_m2": 4.91}, {"start": "a trial of moments", "work_J_per_m2": 4.1, "ended": "as the one given"}, {"start": "a shake of the best", "work_J_per_m2": 4.1}], "relaxed_slab_r2SCAN": {"work_function_eV": 3.87, "moment_muB_per_cell": 1.5, "outermost_atoms_of_either_face": [{"element": "Hf", "depth_ang": 0.0, "moved_outwards_ang": -0.1, "moved_sideways_ang": 0.0, "neighbours_ang": "6 Hf at 3.107, 2 Hf at 3.194", "bader_charge_e": -0.16, "moment_muB": 0.26}, {"element": "Hf", "depth_ang": 0.88, "moved_outwards_ang": -0.06, "moved_sideways_ang": 0.0, "neighbours_ang": "2 Hf at 3.084, 4 Hf at 3.109, 2 Hf at 3.153, 2 Hf at 3.194", "bader_charge_e": -0.1, "moment_muB": 0.18}], "structure": {"cell_ang": [[3.194, 0.0, 0.0], [0.0, 5.037, 0.0], [0.0, 0.0, 27.3]], "atoms_ang": ["Hf 0.000 -1.259 6.348", "Hf 1.597 -3.778 7.227", "Hf 1.597 -1.259 9.008", "Hf 3.194 -3.778 9.945", "Hf 3.194 -1.259 11.782", "Hf 4.791 -3.778 12.704", "Hf 4.791 -1.259 14.548", "Hf 6.388 -3.778 15.471", "Hf 6.388 -1.259 17.307", "Hf 7.985 -3.778 18.245", "Hf 7.985 -1.259 20.025", "Hf 9.582 -3.778 20.905"]}}, "notes_on_the_results": {"doubts": ["From either of two starts, a single point for PBEsol's value kept under half the moments of the state that it repeats, so it may be another magnetic state's.", "From either of two starts, a single point for RPBE's value kept under half the moments of the state that it repeats, so it may be another magnetic state's.", "r²SCAN gave the host's atoms at the faces moments of up to 0.26 μB, though the crystal isn't a magnet. It tends to overstate metals' magnetism."]}, "run_times": ["r²SCAN relaxation of the crystal, in VASP (2 atoms): 469 s on 16 vCPUs (AMD EPYC).", "a search of cuts and their faces on the learned potential PET-MAD (12 atoms): 146 s on 16 vCPUs (AMD EPYC).", "r²SCAN relaxation of a slab, in VASP, 4 runs (12 atoms): 1,033 to 2,812 s each on 16 vCPUs (AMD EPYC).", "r²SCAN relaxation of a slab, from a shake, in VASP (12 atoms): 2,183 s on 16 vCPUs (AMD EPYC).", "r²SCAN single point of a slab, in VASP, 5 runs (12 atoms): 369 to 2,715 s each on 16 vCPUs (AMD EPYC, Intel Xeon).", "r²SCAN single point of the closed cell, in VASP (12 atoms): 378 s on 16 vCPUs (AMD EPYC).", "r²SCAN single point of a partly opened cut, in VASP, 11 runs (12 atoms): 429 to 5,299 s each on 16 vCPUs (AMD EPYC, Intel Xeon).", "PBEsol relaxation of the crystal, in VASP (2 atoms): 74 s on 16 vCPUs (AMD EPYC).", "PBEsol single point of the closed cell, in VASP (12 atoms): 147 s on 16 vCPUs (AMD EPYC).", "PBEsol single point of a slab, in VASP, 4 runs (12 atoms): 886 to 1,662 s each on 16 vCPUs (AMD EPYC).", "PBEsol single point of a partly opened cut, in VASP (12 atoms): 440 s on 16 vCPUs (AMD EPYC).", "RPBE relaxation of the crystal, in VASP (2 atoms): 74 s on 16 vCPUs (AMD EPYC).", "RPBE single point of the closed cell, in VASP (12 atoms): 226 s on 16 vCPUs (Intel Xeon).", "RPBE single point of a slab, in VASP, 4 runs (12 atoms): 1,070 to 1,682 s each on 16 vCPUs (AMD EPYC).", "RPBE single point of a partly opened cut, in VASP (12 atoms): 408 s on 16 vCPUs (Intel Xeon).", "r²SCAN+rVV10 single point of the closed cell, in VASP (12 atoms): 510 s on 16 vCPUs (AMD EPYC).", "r²SCAN+rVV10 single point of a slab, in VASP, 2 runs (12 atoms): 2,279 to 2,473 s each on 16 vCPUs (AMD EPYC).", "r²SCAN+rVV10 single point of a partly opened cut, in VASP (12 atoms): 802 s on 16 vCPUs (AMD EPYC).", "a search of faces in a wider cell on the learned potential PET-MAD, 4 runs (24 to 48 atoms): 219 to 619 s each on 16 vCPUs (AMD EPYC).", "r²SCAN phonons and stiffness of the unstrained crystal, in VASP (36 atoms): 7,077 s on 32 vCPUs (AMD EPYC)."]}